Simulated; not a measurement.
{"formula": "K2BrF8", "space_group": "C2/m", "property": "effective masses", "method": {"name": "r²SCAN without spin–orbit coupling or phonons, as the bare bands' conductivity masses, averaged over each edge's carriers at 300 K", "program": "The DFT code and BoltzTraP2 26.3.1"}, "notes": ["A carrier's mass is the harmonic mean over directions.", "The distance to the next band is the least at one k-point, among the states within 0.1 eV of the edge.", "A density-of-states mass is that of one band with both spins which would hold as many carriers.", "The moments are held in their order, which a real crystal may have lost at 300 K. Another order, even of nearly the same energy, can halve or double a heavy mass.", "Values are capped at 50 mₑ. A heavier mass is only rough, and the interpolation's noise can make it far too light.", "Coordinates of k are in the reciprocal axes of the conventional cell.", "The remaining notes are on the crystal's structure and ground state.", "Where the moments lie on non-metals, the gap in r²SCAN can be far narrower than a hybrid functional's.", "r²SCAN can choose the wrong magnetic order, or give one to a crystal that really has none."], "caution": "Some of these results are doubtful; see the notes after them.", "values": {"electron_mass_mₑ": "over 50", "electron_masses_by_direction_mₑ": {"at 2° from c": "over 50", "at 2° from the normal to the bc plane": "over 50", "along b": "over 50"}, "electron_density_of_states_mass_mₑ": 22, "effective_density_of_conduction_states_at_300_K_per_cm3": 2.6e+21, "conduction_bottom_at": "zone-boundary point k = (0, 0, 0.5)", "distance_to_the_next_conduction_band_of_its_spin_eV": 1.69, "distance_to_the_conduction_bottom_of_the_other_spin_eV": 1.69, "hole_mass_mₑ": "over 50", "hole_masses_by_direction_mₑ": {"along c": "over 50", "along b": "over 50", "normal to the bc plane": "over 50"}, "hole_density_of_states_mass_mₑ": 24, "effective_density_of_valence_states_at_300_K_per_cm3": 3e+21, "valence_top_at": "Γ", "distance_to_the_next_valence_band_of_its_spin_eV": 0.12, "distance_to_the_valence_top_of_the_other_spin_eV": 0.14}, "structure": {"cell": {"a": 10.998, "b": 8.02, "c": 4.905, "beta": 113.83}, "sites": [["K", "4i", 0.331, 0, 0.6949], ["Br", "2a", 0, 0, 0], ["F", "4i", 0.1073, 0, 0.7885], ["F", "4i", 0.4301, 0, 0.2947], ["F", "8j", 0.1116, 0.165, 0.2527]], "relaxed_in": "r²SCAN", "starting_structure": "a calculated one from the Alexandria database"}, "ground_state": {"method": "r²SCAN", "program": "dft", "energy_above_hull_meV_per_atom": 36, "magnetic_order": "ferromagnetic", "kind_of_order_is_decided_in_this_method": false}, "notes_on_the_results": {"notes": ["Electrons, whose edge lies at the zone-boundary point k = (0, 0, 0.5): 78 mₑ at 2° from c, 970 at 2° from the normal to the bc plane and 1600 along b, with a harmonic mean of 210. Their density-of-states mass, that of one band with both spins which would hold as many carriers as all their valleys do, is 22.3 mₑ. At the edge's own wavevector, the next band of its spin lies 1.69 eV higher. Among the states within 0.1 eV of the edge, that vertical distance is no smaller. The other spin's edge lies about 1.69 eV higher.", "Holes, whose edge lies at Γ: 87 mₑ along c, 1600 along b and 1700 normal to the bc plane, with a harmonic mean of 240. Their density-of-states mass, that of one band with both spins which would hold as many carriers as all their valleys do, is 24.5 mₑ. At the edge's own wavevector, the next band of its spin lies 0.31 eV lower. Among the states within 0.1 eV of the edge, that vertical distance falls to about 0.12 eV. The other spin's edge lies about 0.14 eV lower.", "HSE06 puts the valence top at zone-boundary point k = (0, 0, 0.5), so the holes' masses may differ from these.", "The remaining notes are on the crystal's structure and ground state.", "The magnetic order is undecided, since the lowest states are too close to rank with confidence."], "on_the_method": {"known_error": "We have no test on magnets or on bands as narrow as its electrons' and holes', whose masses depend strongly on the functional, and whose real carriers often hop as small polarons."}}, "run_times": {"this_property": ["r²SCAN single point with band energies, 5 runs (11 atoms, 256 k-points, spin-polarised): from 11 s (bands at 1 k-point) to 50 s (bands at 320 k-points) on 16 vCPUs (Intel Xeon), summing to 1.9 min.", "BoltzTraP2, band interpolation and Boltzmann transport (11 atoms, 6 bands, 84 irreducible k-points): 4 s on 4 vCPUs (AMD EPYC).", "Together these used 31 vCPU-minutes."]}}